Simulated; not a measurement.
{"reaction": "[Cr(HO₂)₂(H₂O)₄]⁺ + HO₂⁻ ⇌ [Cr(HO₂)₃(H₂O)₃] + H₂O", "what": "Binding of HO₂⁻, to give Cr(III) with 3 × peroxide, at a net charge of 0", "ligand": {"name": "peroxide", "as_a_neutral_molecule": "H₂O₂", "SMILES_without_its_movable_protons,_and_with_its_donors_numbered": "[O-:1][O-:2]"}, "about": "An equilibrium in water at 25 °C and infinite dilution, of the sort that decides what wet etches, cleans and polishes dissolve and keep in solution. A complex here has one central atom, and is given in its lowest form found, with whatever number of bound waters that has. Ions and ligands are crossed to fill series, so many of these species would really precipitate, polymerise or react further, or form too slowly to be seen, and none of that is considered.", "series": ["Binding of HO₂⁻, to give M(III) with 3 × peroxide, at a net charge of 0", "Binding of L, with a charge of −1, to give Cr(III) with 3 × L, at a net charge of 0", "Binding of HO₂⁻, to give Cr(III) with n × peroxide, at a net charge of +3 − n"], "method": {"solvent": "There are two models of the water, both inside a continuum. The fuller one gives each solute 12 explicit outer waters, beyond any that are bound to its centre. The other has no outer waters. The continuum has no hydrogen bonds, and hydrates small or highly charged ions too weakly, so without outer waters a reaction that neutralises charge is often too favourable by many powers of ten.", "structures": "The learned potential OrbMol-v2, with a cheap continuum and corrections from DFT, searched the number of bound waters, the donors, the protons' places, the shape and the conformation. The lowest forms were then relaxed in B3LYP-D4 by PySCF, in C-PCM water with SMD's radii, with def2-SVP on H to F, def2-TZVP on heavier atoms (less the main groups' f functions), and diffuse functions on N, chalcogens and halogens. They were ranked by their free energy in ωB97M-V, the main method, less 8 kJ/mol for each bound water, which is our estimate of its gain from outer waters. The lowest was given outer waters, as were any close second and any likely form with one or two more bound waters, which may last only among outer ones. The lowest of those was then taken, by that method and the potential's vibrations, or by DFT's own where those were in doubt. It's used in every method. The model with no outer waters uses the form from which that cluster was begun, which needn't be its own lowest. Except under its clusters, a species is described below as it is with no outer waters.", "outer_waters": "The learned potential searched about 250 arrangements of the outer waters on that form, and B3LYP-D4 relaxed the whole of the likeliest cluster in which the solute keeps its protons and ligands. Its vibrations are from one-sided differences of DFT's forces, less the potential's estimate of their anharmonic error. A solute X has the chemical potential of X(H₂O)₁₂, less that of (H₂O)₁₂ at a twelfth of the liquid's concentration. One minimum so stands for the liquid's many arrangements. Bound waters may come off as it relaxes, which leaves more than 12 outer ones, and those further ones are subtracted at water's own chemical potential. The solute's conformation isn't searched again among the waters, so it may keep an inner hydrogen bond that they would really open. A free ligand, or an ion with only water's ligands, usually has the mean of two or three independent searches. Any CCSD(T) value with outer waters is ωB97M-V's, plus what CCSD(T) changes in the reaction without them, in which each proton is for this counted as H₃O⁺ less H₂O. There is none if a species has another form among the waters.", "free_energies": "All methods share the terms for nuclear motion: a rigid rotor with B3LYP-D4's unscaled harmonic vibrations, from differences of its forces, with Grimme's free-rotor entropy for modes under about 100 cm⁻¹. Small imaginary wavenumbers, which waters' nearly free turns often give, count as real. The terms include the spin's multiplicity and the symmetry number, which for a complex and its clusters is that of its donors on the nearest ideal polyhedron, halved if it's chiral and its ligand isn't. A linear complex has the whole molecule's, if that is larger. Other forms, conformers and orbital degeneracy aren't counted. Solutes are at 1 mol/L, and water is the pure liquid.", "energies": "Final energies are single points by PySCF, in the def2-TZVPD basis with density fitting, in SMD's continuum of water at 25 °C, with SMD18's radii for Br and I and at least 2 Å for each metal. Elements past Kr have def2's scalar-relativistic core potentials, and there is no other relativity, no spin–orbit coupling and no counterpoise correction. The second continuum is C-PCM, with 1.2 times the van der Waals radii (1.32 Å for H, and at least 2.4 Å for metals) and no surface tensions. The values in a vacuum are on the same structures. There most ions with two or more negative charges don't bind their last electrons, which only the basis holds in. Open shells are unrestricted. Several fillings of the centre's open shell were tried where its levels lie close.", "water": "With outer waters, a water molecule's chemical potential is the step from (H₂O)₁₂ to (H₂O)₁₃, by the means of about 16 searches of each. Without them, it's that of one molecule in the continuum, at 55.34 mol/L.", "properties": "Charges, spins and Wiberg's bond orders are of ωB97M-V's orbitals in SMD, in intrinsic atomic orbitals that are built on the free atoms' Hartree–Fock orbitals. The frontier levels are that calculation's too, where the lowest empty one is often a diffuse state, and the dipole is about the centre of mass.", "tests": "Of 464 species that were searched again with twice the starts, 13 came out over 14 kJ/mol lower with outer waters, which is 2.5 powers of ten in a constant, and 13 as much higher. The largest fall was 25 kJ/mol. Of 925 searches of outer waters on ions that had several, 1 ended over 25 kJ/mol above their middle one, or the lower of two. Such a stray is left out, but wouldn't be noticed in a complex with a ligand, which nearly always has only one. In 189 reactions with no outer waters, ωB97M-V/def2-QZVPPD was 2.9 kJ/mol from the main method on average (4.2% of their free energies' mean size). In 189 reactions with no outer waters, ωB97M-V by Psi4 was 0.9 kJ/mol from the main method on average (1.3% of their free energies' mean size).", "runs": "The runs below include those on rival forms, whose warnings needn't apply to the forms that are used."}, "results": [{"model": "with 12 outer waters", "equation": "[Cr(HO₂)₂(H₂O)₄]⁺ + HO₂⁻ ⇌ [Cr(HO₂)₃(H₂O)₃] + H₂O", "known_error": "Against 553 binding constants that were measured, or follow from measured constants, ωB97M-V's values with 12 outer waters were 2.5 powers of ten off on average (50% of their mean size), with a mean error of +1.8. The other methods' average misses were: PBE0-D3(BJ) 3.3, r²SCAN-D4 2.9, CCSD(T) 2.5 (on 131). Between like-charged cases that differ only in the ion or the ligand, the 2741 changes were off by 67% of their measured mean size, and 92% of the 1754 of a power of ten or more had the right sign. Within one oxidation state, the 2708 changes were off by 67% of their measured mean size, and 92% of the 1736 of a power of ten or more had the right sign. The check of ωB97M-V, whose marks were 2 powers of ten, 50% and 85%, was missed. For the 172 with a ligand that we class, like this one, as binding by two donors, the mean error was +2.3, with a standard deviation of 1.8. For the 47 with this case's charges, the mean error was +0.0, with a standard deviation of 2.1. For the 16 with this ion, the mean error was +0.8, with a standard deviation of 3.0. Too few have this ligand to give an error for those.", "scatter": "Independent searches of one solute's outer waters scatter by about 6 kJ/mol, which here is a standard deviation of about 1.5 in the value.", "log₁₀ K of binding": {"ωB97M-V": 3.9, "PBE0-D3(BJ)": 3.8, "r²SCAN-D4": 3.9}, "agreement": "The 3 methods agree in sign, and span 0.1, or 3% of ωB97M-V's value. They share the structures and the model of the water, whose errors aren't in that spread."}, {"model": "with no outer waters", "equation": "[Cr(HO₂)₂(H₂O)₄]⁺ + HO₂⁻ ⇌ [Cr(HO₂)₃(H₂O)₃] + H₂O", "known_error": "Against 553 binding constants that were measured, or follow from measured constants, ωB97M-V's values with no outer waters were 9.3 powers of ten off on average (185% of their mean size), with a mean error of +9.3. The other methods' average misses were: PBE0-D3(BJ) 10.0, r²SCAN-D4 10.1, LC-ωPBE-D3(BJ) 10.4, CCSD(T) 9.1 (on 188). Between like-charged cases that differ only in the ion or the ligand, the 2741 changes were off by 121% of their measured mean size, and 93% of the 1754 of a power of ten or more had the right sign. Within one oxidation state, the 2708 changes were off by 120% of their measured mean size, and 93% of the 1736 of a power of ten or more had the right sign. The check of ωB97M-V, whose marks were 2 powers of ten, 50% and 85%, was missed. For the 172 with a ligand that we class, like this one, as binding by two donors, the mean error was +9.8, with a standard deviation of 4.6. For the 47 with this case's charges, the mean error was +7.4, with a standard deviation of 4.2. For the 16 with this ion, the mean error was +14.1, with a standard deviation of 9.2. Too few have this ligand to give an error for those.", "log₁₀ K of binding": {"ωB97M-V": 14.5, "PBE0-D3(BJ)": 15.1, "r²SCAN-D4": 16.7, "LC-ωPBE-D3(BJ)": 14.2}, "agreement": "The 4 methods agree in sign, and span 2.5, or 17% of ωB97M-V's value. They share the structures and the model of the water, whose errors aren't in that spread.", "in_another_continuum": {"ωB97M-V in C-PCM": 20.9}}], "free_energy's_parts_kJ_per_mol": {"ωB97M-V energy in a vacuum": -617.9, "ωB97M-V SMD solvation": 515.3, "B3LYP-D4 nuclear motion, with spin and symmetry": 19.8, "total with no outer waters": -82.7, "ωB97M-V change to the model with outer waters": 60.4, "total with 12 outer waters": -22.3}, "species": [{"species": "[Cr(HO₂)₂(H₂O)₄]⁺", "spin": "quartet", "spins_tried": ["quartet"], "ωB97M-V_⟨S²⟩": 3.775, "coordination_number": 6, "shape": "octahedral", "opposite_each_other": ["H₂O and H₂O", "H₂O and O of HO₂", "H₂O and O of HO₂"], "bonds_to_the_centre": [{"donor": "O of HO₂", "B3LYP-D4_lengths_Å": [1.904, 1.906], "ωB97M-V_bond_orders": [0.59, 0.59]}, {"donor": "H₂O", "B3LYP-D4_lengths_Å": [2.043, 2.051, 2.077, 2.079], "ωB97M-V_bond_orders": [0.31, 0.3, 0.26, 0.26]}], "ωB97M-V_charges_e": {"Cr": 1.5, "HO₂, on average": -0.56, "H₂O, on average": 0.15}, "ωB97M-V_spin_on_the_centre": 2.94, "the_ligands'_movable_protons_are_on": {"O": 2}, "most_positive_proton": {"on": "O", "ωB97M-V_charge_e": 0.444, "B3LYP-D4_bond_length_Å": 0.973}, "ωB97M-V_levels_eV": {"highest filled": -9.669, "lowest empty": 0.468}, "ωB97M-V_dipole_D": 10.75, "ωB97M-V_SMD_solvation_energy_kJ_per_mol": -394.3, "B3LYP-D4_zero_point_energy_kJ_per_mol": 354.1, "symmetry_number": 2, "searched": {"relaxations by the learned potential": 528, "constitutions ranked by DFT": 64, "forms that DFT began to relax": 10}, "its_clusters_with_outer_waters": [{"hydrogen_bonds_given_to_the_outer_waters": 8, "hydrogen_bonds_taken_from_them": 5, "ωB97M-V_charge_on_them_e": 0.39, "B3LYP-D4_bonds_to_the_centre_Å": {"O of HO₂": [1.928, 1.952], "H₂O": [1.992, 2.042, 2.054, 2.065]}, "ωB97M-V_chemical_potential_less_that_with_no_outer_waters_kJ_per_mol": -39.2}]}, {"species": "HO₂⁻", "spin": "singlet", "the_ligands'_movable_protons_are_on": {"O": 1}, "most_positive_proton": {"on": "O", "ωB97M-V_charge_e": 0.394, "B3LYP-D4_bond_length_Å": 0.971}, "ωB97M-V_most_negative_donor's_charge_e": -0.85, "ωB97M-V_levels_eV": {"highest filled": -8.121, "lowest empty": 1.699}, "ωB97M-V_dipole_D": 3.72, "ωB97M-V_SMD_solvation_energy_kJ_per_mol": -365.7, "B3LYP-D4_zero_point_energy_kJ_per_mol": 34.9, "symmetry_number": 1, "searched": {"relaxations by the learned potential": 88, "constitutions ranked by DFT": 1, "forms that DFT began to relax": 3}, "its_clusters_with_outer_waters": [{"hydrogen_bonds_given_to_the_outer_waters": 1, "hydrogen_bonds_taken_from_them": 5, "ωB97M-V_charge_on_them_e": -0.4, "ωB97M-V_chemical_potential_less_that_with_no_outer_waters_kJ_per_mol": -34.4}, {"hydrogen_bonds_given_to_the_outer_waters": 1, "hydrogen_bonds_taken_from_them": 5, "ωB97M-V_charge_on_them_e": -0.4, "ωB97M-V_chemical_potential_less_that_with_no_outer_waters_kJ_per_mol": -32.3}, {"hydrogen_bonds_given_to_the_outer_waters": 1, "hydrogen_bonds_taken_from_them": 4, "ωB97M-V_charge_on_them_e": -0.36, "ωB97M-V_chemical_potential_less_that_with_no_outer_waters_kJ_per_mol": -36.6}]}, {"species": "[Cr(HO₂)₃(H₂O)₃]", "spin": "quartet", "spins_tried": ["quartet"], "ωB97M-V_⟨S²⟩": 3.777, "coordination_number": 6, "shape": "octahedral", "opposite_each_other": ["H₂O and O of HO₂", "H₂O and O of HO₂", "H₂O and O of HO₂"], "bonds_to_the_centre": [{"donor": "O of HO₂", "B3LYP-D4_lengths_Å": [1.927, 1.931, 1.932], "ωB97M-V_bond_orders": [0.55, 0.54, 0.54]}, {"donor": "H₂O", "B3LYP-D4_lengths_Å": [2.093, 2.094, 2.099], "ωB97M-V_bond_orders": [0.25, 0.25, 0.24]}], "ωB97M-V_charges_e": {"Cr": 1.45, "HO₂, on average": -0.58, "H₂O, on average": 0.1}, "ωB97M-V_spin_on_the_centre": 2.93, "the_ligands'_movable_protons_are_on": {"O": 3}, "most_positive_proton": {"on": "O", "ωB97M-V_charge_e": 0.433, "B3LYP-D4_bond_length_Å": 0.971}, "ωB97M-V_levels_eV": {"highest filled": -9.459, "lowest empty": 0.639}, "ωB97M-V_dipole_D": 14.08, "ωB97M-V_SMD_solvation_energy_kJ_per_mol": -213.8, "B3LYP-D4_zero_point_energy_kJ_per_mol": 333.2, "symmetry_number": 3, "searched": {"relaxations by the learned potential": 660, "constitutions ranked by DFT": 80, "forms that DFT began to relax": 8}, "other_forms": [{"form": "[Cr(HO₂)₃(H₂O)₂]", "spin": "quartet", "shape": "octahedral", "donors": {"O of HO₂": 3, "OH of HO₂": 1, "H₂O": 2}, "the_ligands'_movable_protons_are_on": {"O": 2, "O, bound to the centre": 1}, "free_energy_above_it_with_no_outer_waters_kJ_per_mol": {"ωB97M-V": 17.6, "PBE0-D3(BJ)": 16.1, "r²SCAN-D4": 17.9, "LC-ωPBE-D3(BJ)": 15.1}}], "B3LYP-D4_harmonic_wavenumbers_cm⁻¹": "12i 40 67 129 131 157 175 185 199 204 216 221 273 276 282 289 290 297 363 364 367 388 399 410 481 492 540 609 619 631 758 766 781 902 904 909 1294 1300 1300 1561 1564 1577 3471 3486 3504 3722 3722 3722 3784 3784 3785", "B3LYP-D4_atoms_Å": "Cr 0.000 0.000 0.000; O -1.697 0.374 0.833; O -1.554 0.867 2.193; O -0.906 -0.161 -1.697; O -1.208 1.130 -2.295; O -0.258 -1.893 0.290; O 0.935 -2.683 0.030; O 1.002 0.257 1.821; O 0.308 2.044 -0.327; O 1.860 -0.393 -0.892; H -1.673 1.828 2.089; H -2.147 1.259 -2.072; H 1.263 -2.883 0.926; H 1.405 -0.545 2.192; H 0.261 0.501 2.422; H 1.226 2.320 -0.484; H -0.174 2.178 -1.176; H 2.623 0.046 -0.483; H 1.961 -1.356 -0.703", "its_clusters_with_outer_waters": [{"hydrogen_bonds_given_to_the_outer_waters": 7, "hydrogen_bonds_taken_from_them": 8, "ωB97M-V_charge_on_them_e": 0.16, "B3LYP-D4_bonds_to_the_centre_Å": {"O of HO₂": [1.936, 1.947, 1.947], "H₂O": [2.066, 2.068, 2.104]}, "ωB97M-V_chemical_potential_less_that_with_no_outer_waters_kJ_per_mol": -22.2}], "the_first_cluster's_B3LYP-D4_atoms_Å": "Cr 0.000 0.000 0.000; O -1.654 0.527 0.881; O -1.549 0.705 2.314; O -0.888 0.272 -1.711; O -0.875 1.647 -2.178; O -0.688 -1.808 0.055; O 0.239 -2.869 -0.271; O 0.958 -0.197 1.820; O 0.619 2.011 0.000; O 1.788 -0.449 -0.938; H -1.315 1.670 2.388; H -1.698 2.009 -1.747; H 0.838 -2.889 0.517; H 1.249 -1.149 1.977; H 0.260 0.016 2.474; H 1.593 2.215 -0.081; H 0.217 2.311 -0.848; H 2.577 -0.375 -0.347; H 1.901 -1.241 -1.538; O 2.144 1.552 -2.893; H 1.251 1.929 -2.953; H 2.022 0.799 -2.275; O 0.156 -3.669 3.922; H 0.254 -3.283 4.805; H -0.558 -3.135 3.483; O 3.990 5.183 -0.218; H 4.756 5.276 0.372; H 3.306 5.743 0.183; O -0.726 3.262 2.073; H -0.109 3.570 2.754; H -0.158 2.941 1.335; O 3.193 2.569 -0.486; H 3.033 2.401 -1.440; H 3.480 3.510 -0.398; O -2.940 2.343 -0.583; H -2.517 1.724 0.074; H -2.806 3.230 -0.217; O -1.702 -2.239 2.518; H -1.771 -1.320 2.827; H -1.333 -2.134 1.598; O -0.302 -1.313 -3.774; H -0.522 -0.686 -3.028; H -0.193 -0.751 -4.555; O 3.635 0.275 0.946; H 3.680 1.146 0.488; H 2.849 0.344 1.520; O 4.471 -2.279 1.719; H 5.034 -2.243 2.508; H 4.362 -1.344 1.441; O 1.770 -2.671 1.979; H 2.756 -2.670 2.021; H 1.394 -3.121 2.773; O 2.026 -2.315 -2.816; H 1.201 -1.995 -3.270; H 2.753 -2.046 -3.398"}], "run_times": ["a search by a learned potential (OrbMol-v2, with a cheap continuum), with single points by B3LYP-D4 in C-PCM water in PySCF, 3 runs (3 to 22 atoms): 18 to 515 s each on 8 vCPUs (AMD EPYC, Intel Xeon).", "relaxation of the likeliest forms by B3LYP-D4 in C-PCM water, in PySCF, 4 runs (16 to 19 atoms): 89 to 951 s each on 8 vCPUs (AMD EPYC, Intel Xeon).", "a search by a learned potential (OrbMol-v2, with a cheap continuum), with single points and forces by B3LYP-D4 in C-PCM water in PySCF, 2 runs (19 to 22 atoms): 439 to 658 s each on 8 vCPUs (AMD EPYC).", "relaxation of the likeliest forms by B3LYP-D4 in C-PCM water, in PySCF, 2 runs (3 atoms): 17 to 31 s each on 4 vCPUs (AMD EPYC).", "vibrations by B3LYP-D4 in C-PCM water, in PySCF, 2 runs (3 atoms): 5 to 7 s each on 4 vCPUs (AMD EPYC).", "def2-TZVPD single points in PySCF, in four functionals in SMD water, and in ωB97M-V also in C-PCM and a vacuum, 11 runs (3 to 19 atoms): 11 to 1,313 s each on 4 vCPUs (AMD EPYC, Intel Xeon).", "vibrations by B3LYP-D4 in C-PCM water, in PySCF, 3 runs (16 to 19 atoms): 256 to 622 s each on 16 vCPUs (AMD EPYC, Intel Xeon).", "a search of outer waters by a learned potential (OrbMol-v2, with a cheap continuum), 5 runs (39 to 55 atoms): 526 to 844 s each on 32 vCPUs (AMD EPYC, Intel Xeon).", "relaxation with outer waters by B3LYP-D4 in C-PCM water, in PySCF, 5 runs (39 to 55 atoms): 289 to 1,233 s each on 16 vCPUs (AMD EPYC, Intel Xeon).", "vibrations with outer waters by B3LYP-D4 in C-PCM water, in PySCF, 10 runs (39 to 55 atoms): 663 to 2,472 s each on 32 vCPUs (AMD EPYC).", "def2-TZVPD single points in PySCF, in three functionals in SMD water, 2 runs (55 atoms): 989 to 1,192 s each on 32 vCPUs (AMD EPYC).", "def2-TZVPD single points in PySCF, in three functionals in SMD water, 3 runs (39 atoms): 1,070 to 1,214 s each on 8 vCPUs (AMD EPYC).", "a search by a learned potential (OrbMol-v2, with a cheap continuum), with single points by B3LYP-D4 in C-PCM water in PySCF (19 atoms): 278 s on 16 vCPUs (Intel Xeon).", "a search by a learned potential (OrbMol-v2, with a cheap continuum), with single points and forces by B3LYP-D4 in C-PCM water in PySCF, 2 runs (19 to 22 atoms): 410 to 519 s each on 16 vCPUs (AMD EPYC)."]}